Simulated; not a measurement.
{"formula": "PdRuO4", "space_group": "P2_1/c", "property": "Bader charges", "method": {"name": "r²SCAN, with Bader's analysis of the density", "program": "our DFT code", "known_error": "In our tests on over 100 crystals, our DFT code's and VASP's mean charges of an element differed by 0.01 e in the median, and by about 0.3 e at most, in perchlorates, where our DFT code's match a calculation with all the electrons."}, "notes": ["A Bader charge is not an oxidation state: in a salt it's usually smaller, and in an alloy it also counts how the atoms share the space.", "Our own script averages the atoms' charges, and gives any maximum of the density on a bond between two like atoms of a non-metal or metalloid to those atoms.", "The remaining notes are on the crystal's structure and ground state.", "r²SCAN can choose the wrong magnetic order, or give one to a crystal that really has none."], "caution": "The crystal's structure or ground state is in some doubt; see the notes after the results.", "values": {"mean_charges_e": {"Pd": 1.54, "Ru": 1.97, "O": -0.88}, "mean_basin_volumes_Å3": {"Pd": 11.1, "Ru": 10.4, "O": 10.5}}, "structure": {"cell": {"a": 5.431, "b": 4.595, "c": 5.448, "beta": 110.72}, "sites": [["Pd", "2a", 0, 0, 0], ["Ru", "2d", 0.5, 0, 0.5], ["O", "4e", 0.1487, 0.1684, 0.3598], ["O", "4e", 0.3589, 0.6865, 0.652]], "relaxed_in": "r²SCAN", "starting_structure": "a calculated one from the Alexandria database"}, "ground_state": {"method": "r²SCAN", "program": "our DFT code", "energy_above_hull_meV_per_atom": 0, "magnetic_order": "antiferromagnetic"}, "notes_on_the_results": {"notes": ["The remaining notes are on the crystal's structure and ground state.", "Without a U, the gap in r²SCAN of a compound with moments on an open d shell can be several times too narrow.", "The ground state leaves out spin–orbit coupling, which is strong on Ru, and can change or remove the moments, and with them the order and any gap."]}, "run_times": {"this_property": ["Our DFT code, r²SCAN single point with Bader charges (24 atoms, 168 k-points, spin-polarised): 30 s on 16 vCPUs (AMD EPYC)."]}}